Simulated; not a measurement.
{"material": "Fm-3m HfO₂(110), distorted by relaxation, on Fm-3m TiC(100)", "what": "A dielectric film's permittivity, and the inverse capacitance of its ideal interface, calculated in r²SCAN+rVV10", "check_against_measurements": "The interface capacitance from this method failed its check against measurements, so it is only an ideal, abrupt interface's and shouldn't be taken for a real device's. On six measured capacitors it did worse than guessing, being about 60 m²/F too low for two of amorphous Al₂O₃, for which sapphire stood in, and from 7 too low to 9 too high for the others. The permittivities were far better than guessing, but also missed the bars that were set beforehand: the static one through a few crystals with soft modes, and the electronic one narrowly.", "cell": {"method": "Both lattices are from r²SCAN+rVV10 in VASP, and the electrode is strained to fit the film. This is the pair's smallest fit, whose faces needn't be those that would grow. The learned potential PET-MAD, with D3's dispersion, relaxed 32 placings and chose the endings and how the two lie. r²SCAN+rVV10 in our DFT code then relaxed the stack to 0.01 eV/Å, within any symmetry that it nearly had, and with the electrode's last 3 Å held where that potential left it. The DFT runs have no spin. It wasn't searched for unstable modes, and nothing tests whether the two would react.", "film": {"bulk_lattice_lengths_A": [5.038, 5.038, 5.038], "atoms": 108, "thickness_between_outer_atoms_A": 20.6, "plane_at_the_interface_before_relaxing": "3 Hf and 6 O"}, "electrode": {"bulk_lattice_lengths_A": [4.326, 4.326, 4.326], "atoms": 60, "thickness_between_outer_atoms_A": 8.9, "plane_at_the_interface_before_relaxing": "6 Ti and 6 C", "strain_in_the_plane": "+0.9% and −4.9%"}, "shortest_distance_across": "2.02 Å, from the electrode's Ti to the film's O"}, "warnings": ["Some of these results are doubtful; see the notes after them."], "definitions": "The permittivity is along the film's normal. For a film of thickness t, 1/C per area is t/(ε ε₀) plus this one interface's inverse capacitance, and a capacitor's other interface adds its own. t counts from where the film would begin if all its atoms had the density of its middle, and each Å by which that plane is moved into the film adds 11.29/ε m²/F. A negative value only means that the film acts thinner than t. The added oxide thickness is the same quantity in Å of SiO₂. The electrode's imperfect screening is included. A small part of that, the Fermi level's rise within its bands, was worked out from its levels outside the program. Here t counts from 1.52 Å above the electrode's highest atom. Our DFT code's own output counts t from the input's dielectric_boundary, midway between the two sides, and lacks that small part, so it prints another value.", "with_relaxed_ions": {"method": "r²SCAN+rVV10, on 4×3 k-points with 0.15 eV of Gaussian smearing. A charged sheet over the film draws in 3×10¹² electrons per cm², and the values come from a straight line through the potential's change in the film. The ions relax in its field, at 0 K, with the film free along its normal and in shear but clamped in its plane. Constant forces cancel those that the first relaxation left.", "program": "Our DFT code (PAW, 500 eV)", "known_error": "The permittivity was a median of 4% from measurements at room temperature, on 39 crystals, but four of the five measured above 30 came out 18 to 110% too high. The inverse capacitance failed its check, and in trials on about 40 stacks a thicker film, a tighter relaxation or an electrode's finer k-mesh moved it by up to 0.8 m²/F, but for one that then fell into another structure.", "warnings": ["Some of these results are doubtful; see the notes after them."], "why_null": "The film is too thin or uneven for one permittivity, which varies by 53% in its middle.", "errors_from_the_lines_bend_and_any_leak_alone": {"permittivity": 40.0, "inverse_capacitance_m2_per_F": 0.8}, "static_permittivity": null, "inverse_interface_capacitance_m2_per_F": 2.8, "added_oxide_thickness_A": 1.0, "notes_on_the_results": {"warnings": ["The gate stack's results may be inaccurate because the permittivity varies by 52.9% near the middle of the film. Use a thicker film of one material.", "So high a permittivity rests on a soft mode, and is very sensitive to the lattice and the temperature."]}}, "with_frozen_ions": {"method": "r²SCAN+rVV10, on 4×3 k-points with 0.15 eV of Gaussian smearing. A charged sheet over the film draws in 3×10¹² electrons per cm², and the values come from a straight line through the potential's change in the film. The ions are frozen.", "program": "Our DFT code (PAW, 500 eV)", "known_error": "The permittivity was 5% too high on average, against 36 measured crystals. This inverse capacitance wasn't compared with measurements. A k-mesh twice as fine moved it by up to 0.3 m²/F on ten electrodes. VASP repeated it within 0.5 on five of the six stacks that had a value in both codes.", "warnings": ["Some of these results are doubtful; see the notes after them."], "errors_from_the_lines_bend_and_any_leak_alone": {"permittivity": 0.06, "inverse_capacitance_m2_per_F": 0.3}, "electronic_permittivity": 4.93, "inverse_interface_capacitance_m2_per_F": 3.5, "added_oxide_thickness_A": 1.2, "notes_on_the_results": {"warnings": ["The gate stack's results may be inaccurate because the permittivity varies by 1.1% near the middle of the film. Use a thicker film of one material."]}}, "bulk_crystal": {"method": "The dielectric response of the film's bulk crystal in r²SCAN+rVV10, along the film's normal, at 0 K and in a fixed cell", "program": "our DFT code", "known_error": "Against measurements, the electronic value was 5% too high on average (41 crystals). The static one was a median of 5% off (43), but up to 60% too high where a mode is soft, and over three times too high in rutile.", "pressure_at_this_lattice_GPa": 1.4, "static_permittivity": 31.9, "electronic_permittivity": 4.93}, "structure": {"about": "As relaxed above. The first 108 atoms are the film's.", "cell_in_the_plane_A": [[3.562, 5.038], [-7.125, 5.038]], "symbols": "Hf O O Hf O O Hf O O Hf O O Hf O O Hf O O Hf O O Hf O O Hf O O Hf O O Hf O O Hf O O Hf O O Hf O O Hf O O Hf O O Hf O O Hf O O Hf O O Hf O O Hf O O Hf O O Hf O O Hf O O Hf O O Hf O O Hf O O Hf O O Hf O O Hf O O Hf O O Hf O O Hf O O Hf O O Hf O O Hf O O Ti C Ti C Ti C Ti C Ti C Ti C Ti C Ti C Ti C Ti C Ti C Ti C Ti C Ti C Ti C Ti C Ti C Ti C Ti C Ti C Ti C Ti C Ti C Ti C Ti C Ti C Ti C Ti C Ti C Ti C", "positions_A": "-1.75 6.92 37.10; -3.53 8.19 37.39; 0.04 5.80 37.47; 0.04 4.47 35.87; -1.75 5.57 35.63; -5.31 3.11 35.50; -1.74 7.75 33.43; -3.53 4.05 33.76; -3.52 6.61 33.52; -3.53 5.25 31.97; -1.74 6.50 31.77; -5.30 4.01 31.83; -1.75 7.53 29.92; -3.53 8.55 29.96; 0.04 6.03 30.01; -3.53 4.97 28.23; -1.74 6.44 28.19; -1.75 8.96 28.18; -1.76 7.48 26.39; -3.55 8.52 26.41; -3.54 5.98 26.41; -3.57 4.98 24.57; -1.81 6.42 24.61; -1.78 8.94 24.65; -1.73 7.44 22.86; -3.46 8.52 22.72; -3.56 5.98 22.73; -3.51 5.19 20.77; -1.69 6.50 21.02; -5.26 4.00 20.84; -1.72 7.62 19.22; -3.66 8.53 19.29; -3.05 6.07 18.94; -3.55 4.74 17.29; -3.16 2.72 16.83; -1.90 8.64 17.42; -5.31 6.93 37.10; 0.04 3.15 37.39; -3.53 5.80 37.47; -3.53 4.47 35.88; -5.31 5.57 35.63; 1.82 3.11 35.50; 1.82 2.72 33.43; -3.52 9.08 33.75; 0.03 1.57 33.52; 0.04 0.21 31.96; -5.31 6.50 31.77; 1.82 4.01 31.84; 1.81 2.50 29.92; 0.03 3.51 29.97; -3.53 6.03 30.01; 0.03 -0.07 28.23; -5.31 6.44 28.19; 1.81 3.93 28.20; 1.83 2.41 26.37; 0.06 3.47 26.36; 0.06 0.95 26.40; 0.05 -0.06 24.60; -5.27 6.44 24.58; 1.85 3.90 24.52; 1.83 2.46 22.72; -0.01 3.46 22.82; 0.17 0.96 22.76; 3.58 4.94 21.03; -5.18 6.55 20.80; 1.78 4.02 21.17; 1.64 2.48 18.95; -0.06 3.56 19.37; -0.15 1.03 19.25; -3.54 9.86 17.59; -5.24 6.08 17.59; 1.64 3.99 17.49; -1.75 1.89 37.10; -3.53 3.15 37.40; 0.04 0.76 37.47; -3.53 9.50 35.87; 1.82 5.57 35.63; -1.75 3.11 35.50; -1.75 2.71 33.43; 0.03 4.04 33.75; 0.04 6.61 33.52; 0.04 5.24 31.96; -1.75 1.46 31.77; -1.75 4.01 31.84; -1.74 2.49 29.92; -3.52 3.50 29.93; 0.03 0.99 30.01; 0.04 4.99 28.23; -1.74 1.41 28.18; -1.73 3.92 28.16; -1.75 2.45 26.39; -3.54 3.47 26.41; 0.04 5.99 26.39; 0.05 4.92 24.61; -1.71 1.38 24.60; -1.76 3.92 24.64; -1.81 2.50 22.90; -3.58 3.47 22.93; 0.00 5.98 22.85; 0.00 5.01 20.98; -1.81 1.44 21.12; -1.83 3.96 21.08; -1.76 2.53 19.49; -3.44 3.69 19.17; 0.13 6.19 19.12; 0.46 5.70 17.07; -1.06 1.29 16.83; -1.53 5.22 16.90; -5.65 4.45 6.11; -3.57 4.87 6.00; -3.57 4.87 8.22; -5.65 4.45 8.20; -5.65 4.45 10.38; -3.57 4.87 10.39; -3.56 4.86 12.54; -5.65 4.45 12.58; -5.66 4.43 14.65; -3.61 4.88 14.93; -3.28 2.77 6.11; -1.20 3.19 6.00; -1.20 3.19 8.22; -3.28 2.77 8.20; -3.28 2.77 10.39; -1.20 3.19 10.38; -1.21 3.19 12.58; -3.27 2.77 12.59; -3.28 2.77 14.81; -1.16 3.20 14.70; -0.90 1.09 6.11; -5.95 6.55 6.00; -5.95 6.55 8.22; -0.90 1.09 8.20; -0.91 1.10 10.39; -5.95 6.55 10.38; -5.96 6.54 12.54; -0.91 1.09 12.57; -0.87 1.14 14.82; -5.94 6.55 14.73; -3.87 6.97 6.11; -1.79 7.39 6.00; -1.79 7.39 8.22; -3.87 6.97 8.20; -3.87 6.97 10.39; -1.79 7.39 10.37; -1.78 7.38 12.56; -3.87 6.97 12.58; -3.87 6.99 14.64; -1.82 7.39 14.70; -1.50 5.29 6.11; 0.58 5.71 6.00; 0.58 5.71 8.22; -1.50 5.29 8.20; -1.49 5.29 10.40; 0.58 5.71 10.39; 0.59 5.72 12.58; -1.51 5.29 12.58; -1.52 5.27 14.80; 0.56 5.68 14.82; 0.88 3.61 6.11; -4.17 9.07 6.00; -4.17 9.07 8.22; 0.88 3.61 8.20; 0.88 3.61 10.39; -4.17 9.07 10.39; -4.17 9.09 12.54; 0.89 3.62 12.59; 0.89 3.58 14.66; -4.12 9.07 14.85"}, "notes_on_the_results": {"warnings": ["In the film's middle, bonds have changed by 0.12 Å rms and the spacing by +1.2%. So it is no longer quite the named crystal.", "At the interface, 1 O of the film's atoms lost at least half of their bonds within it."]}, "run_times": ["structure search with the learned potential PET-MAD and D3 (168 atoms): 557 s on 16 vCPUs (AMD EPYC).", "r²SCAN+rVV10 relaxation of the stack in our DFT code (168 atoms): 635 s on 32 vCPUs (AMD EPYC).", "r²SCAN+rVV10 gating of the stack with frozen ions in our DFT code (168 atoms): 690 s on 32 vCPUs (AMD EPYC).", "r²SCAN+rVV10 gating of the stack with relaxed ions in our DFT code (168 atoms): 2,902 s on 60 vCPUs (AMD EPYC).", "r²SCAN+rVV10 dielectric response of the bulk crystal in our DFT code (3 atoms): 16 s on 16 vCPUs (AMD EPYC)."]}